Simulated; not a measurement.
{"formula": "La4Ag3In", "space_group": "R-3m", "property": "plasma frequency and Fermi velocity", "method": {"name": "r²SCAN", "program": "The DFT code and BoltzTraP2 26.3.1", "known_error": "In our tests on 28 metals, its plasma frequencies missed the measured ones by 13% in the median and were mostly too high, most of all in the magnets Fe and FeSn, at 1.7 and 2.6 times the measured."}, "notes": ["BoltzTraP2 interpolated the bands from 1794 irreducible k-points. The sums over the Fermi surface are at 300 K, without spin–orbit coupling. The plasma frequency is Drude's, unscreened. All electrons are taken to have one mean free path λ, which isn't calculated. Correlations that make electrons heavier are left out."], "values": {"plasma_frequency_eV": 3.14, "rms_fermi_velocity_1e5_m_per_s": 3.48, "resistivity_times_mean_free_path_1e-16_ohm_m2": 19.8, "lowest_plasma_frequency_eV": 3.12, "highest_plasma_frequency_eV": 3.15, "resistivity_times_mean_free_path_along_best_axis_1e-16_ohm_m2": 19.8, "resistivity_times_mean_free_path_along_worst_axis_1e-16_ohm_m2": 19.8}, "structure": {"cell": {"a": 5.452, "c": 26.689}, "sites": [["La", "6c", 0, 0, 0.1208], ["La", "6c", 0, 0, 0.3719], ["Ag", "3a", 0, 0, 0], ["Ag", "6c", 0, 0, 0.2454], ["In", "3b", 0, 0, 0.5]], "relaxed_in": "r²SCAN", "starting_structure": "a calculated one from the Alexandria database"}, "ground_state": {"method": "r²SCAN", "program": "dft", "energy_above_hull_meV_per_atom": 12, "magnetic_order": "none"}, "notes_on_the_results": {"notes": ["The plasma frequency is 3.15 eV in the ab plane and 3.12 along c, with a root mean square of 3.14. On their own k-mesh, these sums have 0.89 states per eV and atom at the Fermi level."]}, "run_times": {"this_property": ["r²SCAN single point with band energies, 2 runs (8 atoms, 196 k-points): 18 s (bands at 48 k-points) and 31 s (bands at 98 k-points) on 4 vCPUs (AMD EPYC).", "r²SCAN single point with band energies, 8 runs (8 atoms, 196 k-points): from 18 s (bands at 320 k-points) to 47 s (bands at 897 k-points) on 16 vCPUs (AMD EPYC), summing to 3.8 min.", "BoltzTraP2, band interpolation and Boltzmann transport, 5 runs (8 atoms, 8 bands): from 3 s (48 irreducible k-points) to 22 s (1,794 irreducible k-points) on 4 vCPUs (AMD EPYC), summing to 39 s.", "Together these used 66 vCPU-minutes."]}}